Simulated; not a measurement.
{"formula": "Cr6AlSi", "space_group": "Pm-3", "property": "electric field gradients and quadrupole couplings", "method": {"name": "r²SCAN", "program": "dft", "known_error": "In our tests on 74 crystals, none a known magnet or with a U, 83 quadrupole couplings lay typically 10% from the measured ones, but small ones can be far off, and in four salts with nearly degenerate d orbitals Fe's Mössbauer splittings were mostly 1.6 to 3 times too large."}, "notes": ["The gradients are for atoms at rest. Vzz is the tensor's principal value of largest size. A coupling is the size of eQVzz/h, for the isotope's tabulated quadrupole moment Q (Stone, IAEA, INDC(NDS)-0833, 2021).", "The gradients are those of the magnetic state, whose order, uneven filling of the orbitals or slight distortion can give a site a gradient or an asymmetry that the structure's symmetry forbids. Where it makes a site's atoms differ, the largest is given. An NQR line leaves out the hyperfine field of that order, which would split it.", "The remaining notes are on the crystal's structure and ground state.", "r²SCAN puts the magnetic metals Cr, Fe and Co too low in energy beside many of their compounds, so one that has been made can seem unstable, most of all where that element is among its competing phases.", "r²SCAN can give a metal moments that are too large, or that the real one lacks, and can choose the wrong order."], "caution": "Some of these results are doubtful; see the notes after them.", "values": {"sites": {"Cr": {"Vzz_1e21_V_per_m2": 2.52, "asymmetry": 0.81, "Vzz_axis": "towards a neighbouring Cr", "isotope": "53Cr", "quadrupole_coupling_size_MHz": 9.15, "highest_NQR_line_MHz": 5.06}, "Al": {"Vzz_1e21_V_per_m2": 0.04}, "Si": {"Vzz_1e21_V_per_m2": 0.35, "asymmetry": 0.0}}}, "structure": {"cell": {"a": 4.63}, "sites": [["Cr", "6f", 0.2549, 0, 0.5], ["Al", "1a", 0, 0, 0], ["Si", "1b", 0.5, 0.5, 0.5]], "relaxed_in": "r²SCAN", "starting_structure": "a calculated one from the Alexandria database"}, "ground_state": {"method": "r²SCAN", "program": "dft", "energy_above_hull_meV_per_atom": 101, "magnetic_order": "antiferromagnetic"}, "notes_on_the_results": {"notes": ["By Löwdin's projections, Cr's d orbitals hold 5.21 electrons, and dxy + dx²−y² − (dxz + dyz)/2 − dz² is +0.04, with z along the axis of Vzz. These counts move charge from anions to cations, so they compare only between sites with like neighbours, and to about 0.03 electron. A positive imbalance makes Vzz more positive, but uneven p orbitals, which aren't counted, often outweigh it.", "At Al and Si, a coarser mesh of k-points may change the gradient by up to a quarter, or by 0.04 × 10²¹ V/m² where it is small.", "At Al the asymmetry comes out as 0.00, and 27Al's coupling and highest NQR line as 0.13 and 0.039 MHz. Only Vzz is given as a value, and it shows only that the gradient is near zero, since in a metal so small a one may be mostly the k-mesh's noise.", "Where the asymmetry is near 1, Vzz's sign and axis say little.", "The remaining notes are on the crystal's structure and ground state.", "In its magnetic order, a distortion strains the crystal by up to 1.0%, which is averaged out in the structure that is given."]}, "run_times": {"this_property": ["r²SCAN single point with electric field gradients, 2 runs (8 atoms, spin-polarised): 1.8 min (2,000 k-points) and 3.8 min (4,394 k-points) on 16 vCPUs (AMD EPYC).", "r²SCAN single point (8 atoms, 896 k-points, spin-polarised): 60 s on 16 vCPUs (AMD EPYC).", "Together these used 1.8 vCPU-hours."]}}